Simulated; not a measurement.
{"formula": "Ba2RhGa7", "space_group": "P-4m2", "property": "electric field gradients and quadrupole couplings", "method": {"name": "r²SCAN", "program": "dft", "known_error": "In our tests on 74 crystals, 83 quadrupole couplings of various elements lay typically 10% from the measured ones, and within 25% four times in five, though small ones can be far off."}, "notes": ["The gradients are for atoms at rest. Vzz is the tensor's principal value of largest size. A coupling is the size of eQVzz/h, for the isotope's tabulated quadrupole moment Q (Stone, IAEA, INDC(NDS)-0833, 2021). A site's number counts its element's sites in the structure's order."], "caution": "Some of these results are doubtful; see the notes after them.", "values": {"sites": {"Ba": {"Vzz_1e21_V_per_m2": -1.17, "asymmetry": 0.27, "isotope": "137Ba", "quadrupole_coupling_size_MHz": 6.69, "highest_NQR_line_MHz": 3.39}, "Rh": {"Vzz_1e21_V_per_m2": 6.07, "asymmetry": 0.0}, "Ga1": {"Vzz_1e21_V_per_m2": -4.09, "asymmetry": 0.0, "Vzz_axis": "along c", "isotope": "69Ga", "quadrupole_coupling_size_MHz": 16.9, "highest_NQR_line_MHz": 8.45}, "Ga2": {"Vzz_1e21_V_per_m2": -6.48, "asymmetry": 0.0, "Vzz_axis": "along c", "isotope": "69Ga", "quadrupole_coupling_size_MHz": 26.8, "highest_NQR_line_MHz": 13.4}, "Ga3": {"Vzz_1e21_V_per_m2": -5.44, "asymmetry": 0.0, "Vzz_axis": "along c", "isotope": "69Ga", "quadrupole_coupling_size_MHz": 22.5, "highest_NQR_line_MHz": 11.2}, "Ga4": {"Vzz_1e21_V_per_m2": -0.8, "asymmetry": 0.02, "Vzz_axis": "at right angles to c", "isotope": "69Ga", "quadrupole_coupling_size_MHz": 3.31, "highest_NQR_line_MHz": 1.65}, "Ga5": {"Vzz_1e21_V_per_m2": -1.99, "asymmetry": 0.77, "Vzz_axis": "at right angles to c", "isotope": "69Ga", "quadrupole_coupling_size_MHz": 8.22, "highest_NQR_line_MHz": 4.5}}}, "structure": {"cell": {"a": 4.532, "c": 10.603}, "sites": [["Ba", "2g", 0, 0.5, 0.2448], ["Rh", "1a", 0, 0, 0], ["Ga", "1b", 0.5, 0.5, 0], ["Ga", "1c", 0.5, 0.5, 0.5], ["Ga", "1d", 0, 0, 0.5], ["Ga", "2g", 0, 0.5, 0.6324], ["Ga", "2g", 0, 0.5, 0.887]], "relaxed_in": "r²SCAN", "starting_structure": "a calculated one from the Alexandria database"}, "ground_state": {"method": "r²SCAN", "program": "dft", "energy_above_hull_meV_per_atom": 69, "magnetic_order": "none"}, "notes_on_the_results": {"notes": ["At Ga4, a coarser mesh of k-points changes the gradient by 6%.", "By Löwdin's projections, Ga1's p orbital along the axis of Vzz holds 0.76 electrons, and the two across it 0.70 each on average; Ga2's p orbital along the axis of Vzz holds 0.75 electrons, and the two across it 0.60 each on average; Ga3's p orbital along the axis of Vzz holds 0.73 electrons, and the two across it 0.60 each on average. These counts move charge from anions to cations, so they compare only between sites with like neighbours, and to about 0.03 electron. In our tests an imbalance of under 0.2 electron followed the gradient poorly.", "At Ba and Rh, a coarser mesh of k-points may change the gradient by up to a quarter, or by 0.04 × 10²¹ V/m² where it is small."]}, "run_times": {"this_property": ["r²SCAN single point with electric field gradients (10 atoms, 1,800 k-points): 25 s on 16 vCPUs (AMD EPYC).", "r²SCAN single point with electric field gradients (10 atoms, 800 k-points): 56 s on 4 vCPUs (Intel Xeon).", "r²SCAN single point (10 atoms, 384 k-points): 39 s on 4 vCPUs (Intel Xeon).", "Together these used 13 vCPU-minutes."]}}